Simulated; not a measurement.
{"formula": "Li(O2)4", "space_group": "P2/m", "property": "band gap", "method": {"name": "HSE06, without phonons or spin–orbit coupling", "program": "dft", "known_error": "We have no test on such magnets, and in our tests on 44 magnetic insulators of 3d metals HSE06 missed the measured gap by 0.7 eV on average."}, "notes": ["Whether the gap is direct is judged in the zone of the magnetic cell, which is twice as large as the crystal's primitive cell and folds its bands.", "The remaining notes are on the crystal's structure and ground state.", "r²SCAN+rVV10 can give a metal moments that are too large, or that the real one lacks, and can choose the wrong order."], "caution": "The crystal's structure or ground state is in some doubt; see the notes after the results.", "structure": {"cell": {"a": 4.127, "b": 5.707, "c": 4.862, "beta": 113.87}, "sites": [["Li", "1a", 0, 0, 0], ["O", "2m", 0.3346, 0, 0.4492], ["O", "2n", 0.3407, 0.5, 0.4442], ["O", "4o", 0.3366, 0.2509, 0.9455]], "relaxed_in": "r²SCAN+rVV10", "starting_structure": "a calculated one from the Alexandria database"}, "values": {"band_gap_eV": 0.25, "gap_type": "indirect, but nearly direct", "least_direct_gap_eV": 0.27, "sizes_of_the_largest_moments_within_atomic_spheres_μB": {"O": 0.54}}, "ground_state": {"method": "r²SCAN+rVV10", "program": "dft", "energy_above_hull_meV_per_atom": 51, "band_gap_eV": 0.0, "magnetic_order": "antiferromagnetic", "kind_of_order_is_decided_in_this_method": false}, "notes_on_the_results": {"notes": ["The remaining notes are on the crystal's structure and ground state.", "The crystal's relaxation began in space group P1 with 9 atoms in the primitive cell, and ended within 0.03 Å of the higher symmetry of space group P2/m.", "Another structure of this formula, one from the Materials Project in space group R-3m, lies 7 meV per atom below the crystal.", "The magnetic order is undecided, since the lowest states are too close to rank with confidence.", "The crystal's O₂ or O₃ groups have unpaired electrons, which r²SCAN+rVV10 spreads into a band. The superoxides of K, Rb and Cs are really insulators (Kováčik et al., 2012, arXiv:1206.1423), and this crystal may well be one too."]}, "run_times": {"this_property": ["HSE06 single point with band energies, 2 runs (18 atoms, 72 k-points, spin-polarised): 2.4 min (bands at 10 k-points) and 2.4 min (bands at 7 k-points) on 16 vCPUs (AMD EPYC)."]}}